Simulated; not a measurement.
{"formula": "NiAu3", "space_group": "I4/mmm", "property": "optical response and colour of a metal", "method": {"name": "r²SCAN", "program": "dft", "known_error": "In our tests on 21 metals, its reflectance near 633 nm missed the measured one by 4 percentage points in the median, but by 19 to 28 in copper, TiN and AuAl₂, and in an earlier test by 38 in VN."}, "notes": ["The spectrum is that of independent particles, without local fields or spin–orbit coupling. The free electrons' damping isn't calculated, but taken as 0.1 eV. The transitions between bands are smeared by 0.1 eV, and their lifetimes, which would smooth peaks and dips, are left out.", "A reflectance is a flat surface's at normal incidence, and the colour is that of its mirror reflection in daylight. They and ε are means over polarisations. The film is free-standing and has that mean ε, and the sunlight is AM1.5G. The sphere is far smaller than the wavelength, and a value for a range is a mean over photon energy.", "r²SCAN puts the filled d bands of Au too high, so any transitions from them begin too low, in a true metal by some tenths of an eV. These are the figures of the magnetic order that is given, and can change much with that order. The plasma energy and colour can be far off if the moments are false.", "The lowest plasmon is taken as the first energy at which ε₁ rises through zero with an ε₂ under 2, or under 5 if that zero is sharp."], "caution": "The crystal's structure or ground state is in some doubt; see the notes after the results.", "structure": {"cell": {"a": 4.009, "c": 7.885}, "sites": [["Ni", "2a", 0, 0, 0], ["Au", "2b", 0, 0, 0.5], ["Au", "4d", 0, 0.5, 0.25]], "relaxed_in": "r²SCAN", "starting_structure": "a calculated one from the Open Quantum Materials Database"}, "values": {"unscreened_plasma_energy_of_free_electrons_eV": 5.04, "polarisation_of_plasmon_and_onset": "across c", "lowest_plasmon_eV": null, "interband_onset_eV": null, "reflectance_percent": {"450 nm": 59, "550 nm": 61, "633 nm": 62, "650 nm": 63}, "permittivity_at_633_nm": {"ε1": -7.6, "ε2": 19}, "interband_ε2": {"0.5 eV": 92, "0.75 eV": 59, "1 eV": 42, "1.25 eV": 29, "1.5 eV": 23, "2 eV": 19, "3 eV": 9.9, "5 eV": 5.6}, "plasmonic_quality_−ε1/ε2_at_633_nm": 0.39, "colour_CIELAB": {"L*": 82, "a*": 0, "b*": 2, "C*": 2}, "sunlight_absorbed_by_an_opaque_piece_percent": 32, "daylight_through_a_10_nm_film_percent": 24, "width_of_hyperbolic_range_eV": null, "absorption_of_a_small_sphere_in_water_um2_per_um3": {"400 to 700 nm": 18, "700 to 1350 nm": 4.4}, "mean_interband_ε2_from_800_to_2500_nm": 45}, "ground_state": {"method": "r²SCAN", "program": "dft", "energy_above_hull_meV_per_atom": 99, "magnetic_order": "antiferromagnetic"}, "notes_on_the_results": {"notes": ["The free electrons' plasma energy is 5.04 eV (5.2 across c and 4.8 along c). The plasmon is given for light polarised across c, where the crystal conducts best. That polarisation's ε₁ first rises through zero at 6.25 eV, but with an ε₂ of 4.3 that is too damped to count as a plasmon. With such a loss a zero counts only if its width is under a fifth of its energy, and this one's width is more than that energy. That polarisation has no plasmon up to 24 eV.", "For light polarised across c, the ε₂ of the transitions between bands is already over 1 at 0.3 eV, the lowest energy that is looked at, so no onset is given.", "At 633 nm, depending on the polarisation, it reflects 63% across c and 61% along c, a contrast of 3 points by the unrounded values.", "The absorption of a small sphere of it in water has no strong, clear peak between 0.5 and 5 eV, but rises to 75 μm² per μm³ by 5 eV. The sphere's plasmon needs ε₁ near −3.5 and a small ε₂.", "From 6.25 eV to 6.61 eV, ε₁ is negative for one polarisation and positive for another. But to count as hyperbolic it has to be larger in size than ε₂ in both, and no such range is 0.05 eV wide. Within that stretch it comes nearest at 6.50 eV, where ε is 0.06 + 4.1i across c and −0.05 + 4.2i along c.", "The order of its spins splits polarisations that the structure makes alike, so its contrast between polarisations and any hyperbolic range may owe something to that order, and aren't given as values.", "The remaining notes are on the crystal's structure and ground state.", "Another structure of this formula, one from Alexandria in space group P4/mmm, lies 45 meV per atom below the crystal.", "Only some starts reach its moments, and DFT often gives such a metal moments that the real one lacks, so this one's may not be real."]}, "run_times": {"this_property": ["r²SCAN single point with independent-particle optics (8 atoms, 1,728 k-points, 126 bands, k·p interpolation between the k-points, spin-polarised): 3.5 min on 16 vCPUs (Intel Xeon)."]}}